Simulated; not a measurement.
{"formula": "SrRh4As3", "space_group": "P4/mmm", "property": "optical response and colour of a metal", "method": {"name": "r²SCAN", "program": "dft", "known_error": "In our tests on 21 metals, its reflectance near 633 nm missed the measured one by 4 percentage points in the median, but by 19 to 28 in copper, TiN and AuAl₂, and in an earlier test by 38 in VN."}, "notes": ["The spectrum is that of independent particles, without local fields or spin–orbit coupling. The free electrons' damping isn't calculated, but taken as 0.1 eV. The transitions between bands are smeared by 0.1 eV, and their lifetimes, which would smooth peaks and dips, are left out.", "A reflectance is a flat surface's at normal incidence, and the colour is that of its mirror reflection in daylight. They and ε are means over polarisations. The film is free-standing and has that mean ε, and the sunlight is AM1.5G. The sphere is far smaller than the wavelength, and a value for a range is a mean over photon energy.", "The lowest plasmon is taken as the first energy at which ε₁ rises through zero with an ε₂ under 2, or under 5 if that zero is sharp. The strongest peak of energy loss can lie far higher. Over 8 eV ε₁ often grazes zero, so the plasmon can be many eV wide, and another zero could have counted. Its energy hasn't been tested against measurement."], "values": {"unscreened_plasma_energy_of_free_electrons_eV": 3.63, "least_unscreened_plasma_energy_over_polarisations_eV": 3.06, "polarisation_of_plasmon_and_onset": "across c", "lowest_plasmon_eV": 17.14, "interband_onset_eV": null, "reflectance_percent": {"450 nm": 50, "550 nm": 51, "633 nm": 55, "650 nm": 55}, "permittivity_at_633_nm": {"ε1": -1.4, "ε2": 18}, "interband_ε2": {"0.5 eV": 39, "0.75 eV": 23, "1 eV": 24, "1.25 eV": 24, "1.5 eV": 33, "2 eV": 18, "3 eV": 9.6, "5 eV": 8.8}, "plasmonic_quality_−ε1/ε2_at_633_nm": 0.07, "colour_CIELAB": {"L*": 77, "a*": 1, "b*": 3, "C*": 3}, "sunlight_absorbed_by_an_opaque_piece_percent": 46, "daylight_through_a_10_nm_film_percent": 27, "width_of_hyperbolic_range_eV": 0.0, "absorption_of_a_small_sphere_in_water_um2_per_um3": {"400 to 700 nm": 19, "700 to 1350 nm": 4.8}, "mean_interband_ε2_from_800_to_2500_nm": 27}, "structure": {"cell": {"a": 4.047, "c": 8.863}, "sites": [["Sr", "1a", 0, 0, 0], ["Rh", "4i", 0, 0.5, 0.3358], ["As", "1b", 0, 0, 0.5], ["As", "2h", 0.5, 0.5, 0.186]], "relaxed_in": "r²SCAN", "starting_structure": "a calculated one from the Alexandria database"}, "ground_state": {"method": "r²SCAN", "program": "dft", "energy_above_hull_meV_per_atom": 0, "magnetic_order": "none"}, "notes_on_the_results": {"notes": ["The free electrons' plasma energy is 3.63 eV (3.9 across c and 3.1 along c). The plasmon is given for light polarised across c, where the crystal conducts best. That polarisation's ε₁ first rises through zero at 0.70 eV, but with an ε₂ of 23 that is too damped to count as a plasmon. The lowest zero that is sharp, or has little loss, is the plasmon at 17.14 eV.", "Up to 8 eV, the mean ε₂ of the transitions between bands has local peaks of 40 at 0.5 eV, 33 at 1.5 eV and 8.8 at 4.5 eV. For light polarised across c, the ε₂ of the transitions between bands is already over 1 at 0.3 eV, the lowest energy that is looked at, so no onset is given. A clear window, in which it stays under 1 just above the plasmon, is looked for only where the plasmon lies under 5 eV.", "At 633 nm, by axis, ε is 1.2 + 20i across c and −6.5 + 15i along c. Depending on the polarisation, it reflects 53% across c and 59% along c, a contrast of 7 points by the unrounded values.", "Between 0.5 and 5 eV, a small sphere of it in water absorbs with its most prominent peak at 3.48 eV, where its cross-section for each volume is 39 μm² per μm³ and ε is 1.1 + 4.9i for the polarisation that absorbs most. By 5 eV that cross-section has risen further, to 57. The sphere's plasmon needs ε₁ near −3.5 and a small ε₂.", "From 4.47 eV to 5.18 eV, ε₁ is negative for one polarisation and positive for another, and that is the widest of several such stretches. But to count as hyperbolic it has to be larger in size than ε₂ in both, and no such range is 0.05 eV wide. Within that stretch it comes nearest at 4.80 eV, where ε is −1.5 + 7.3i across c and 5.8 + 10i along c."]}, "run_times": {"this_property": ["r²SCAN single point with independent-particle optics (8 atoms, 432 k-points, 131 bands, k·p interpolation between the k-points): 1.7 min on 4 vCPUs (AMD EPYC)."]}}